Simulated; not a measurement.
{"formula": "NH4BePO4", "space_group": "Pna2_1", "property": "Raman spectrum", "method": {"name": "harmonic modes at Γ, from force constants, Born charges and Raman tensors by perturbation theory in r²SCAN, with Placzek's formula for a powder's areas at 532 nm and 300 K, off resonance", "program": "The DFT code, with our own scripts for the modes, their symmetries and their areas", "known_error": "In our tests on 40 insulators, half of 110 measured Raman lines were met within 1.4%, and nine in ten within 7%; the line of largest area was the one that is measured strongest in 8 of 10 crystals (whose spectra we took from memory), and no efficiency was set against a measured one."}, "notes": ["Strongest means of largest area. Widths aren't calculated, and a narrow line may stand taller.", "Only a few kinds of bond are examined in naming a mode's motion, so it may also stretch others.", "Stability away from Γ wasn't calculated.", "The remaining notes are on the crystal's structure and ground state.", "The gap in r²SCAN is typically 20 to 30% too narrow, by our tests."], "caution": "Some of these results are doubtful; see the notes after them.", "structure": {"cell": {"a": 8.721, "b": 8.588, "c": 4.936}, "sites": [["N", "4a", 0.0039, 0.1946, 0], ["H", "4a", 0.0068, 0.2938, 0.1146], ["H", "4a", 0.01, 0.2251, 0.8001], ["H", "4a", 0.0976, 0.8627, 0.5436], ["H", "4a", 0.0993, 0.1295, 0.0539], ["Be", "4a", 0.1748, 0.4072, 0.4858], ["P", "4a", 0.1841, 0.5855, 0.9862], ["O", "4a", 0.0104, 0.6076, 0.9929], ["O", "4a", 0.2328, 0.455, 0.1833], ["O", "4a", 0.2357, 0.5383, 0.6986], ["O", "4a", 0.2385, 0.2373, 0.5673]], "relaxed_in": "r²SCAN", "starting_structure": "a calculated one from the Materials Project"}, "values": {"lines_allowed_by_symmetry": 129, "strongest_line_cm-1": 3127, "strongest_line_percent_of_area": 11, "strongest_line_efficiency_1e-9_per_cm_per_sr": 28, "total_efficiency_1e-9_per_cm_per_sr": 260, "lines": [{"frequency_cm-1": 52, "symmetry": "A2", "area_percent_of_strongest": "<1", "kinetic_energy_and_motion": "O 91%"}, {"frequency_cm-1": 68, "symmetry": "A1", "area_percent_of_strongest": 9, "kinetic_energy_and_motion": "O 75%, P 18%"}, {"frequency_cm-1": 107, "symmetry": "A2", "area_percent_of_strongest": "<1", "kinetic_energy_and_motion": "O 67%, P 22%"}, {"frequency_cm-1": 122, "symmetry": "B2", "area_percent_of_strongest": 5, "kinetic_energy_and_motion": "O 79%"}, {"frequency_cm-1": 123, "symmetry": "B1", "area_percent_of_strongest": "<1", "kinetic_energy_and_motion": "O 68%"}, {"frequency_cm-1": 134, "symmetry": "B2", "area_percent_of_strongest": 2, "kinetic_energy_and_motion": "O 72%, P 16%"}, {"frequency_cm-1": 135, "symmetry": "B1", "area_percent_of_strongest": 3, "kinetic_energy_and_motion": "O 71%"}, {"frequency_cm-1": 155, "symmetry": "B2", "area_percent_of_strongest": 11, "kinetic_energy_and_motion": "O 62%, N 24%"}, {"frequency_cm-1": 155, "symmetry": "A1", "area_percent_of_strongest": 6, "kinetic_energy_and_motion": "N 43%, O 39%"}, {"frequency_cm-1": 169, "symmetry": "B1", "area_percent_of_strongest": "<1", "kinetic_energy_and_motion": "N 67%, H 27%; shifts NH₄ groups"}, {"frequency_cm-1": 173, "symmetry": "A2", "area_percent_of_strongest": "<1", "kinetic_energy_and_motion": "N 66%, H 26%; shifts NH₄ groups"}, {"frequency_cm-1": 177, "symmetry": "B2", "area_percent_of_strongest": 3, "kinetic_energy_and_motion": "N 48%, O 20%, H 19%; shifts NH₄ groups"}, {"frequency_cm-1": 179, "symmetry": "A1", "area_percent_of_strongest": 50, "kinetic_energy_and_motion": "N 42%, O 29%, H 27%"}, {"frequency_cm-1": 184, "symmetry": "B2", "area_percent_of_strongest": 5, "kinetic_energy_and_motion": "O 43%, N 29%"}, {"frequency_cm-1": 185, "symmetry": "A1", "area_percent_of_strongest": 4, "kinetic_energy_and_motion": "N 59%, H 25%; shifts NH₄ groups"}, {"frequency_cm-1": 190, "symmetry": "A2", "area_percent_of_strongest": 9, "kinetic_energy_and_motion": "N 63%, H 22%; shifts NH₄ groups"}, {"frequency_cm-1": 191, "symmetry": "B1", "area_percent_of_strongest": 2, "kinetic_energy_and_motion": "N 51%, O 32%, H 17%; shifts NH₄ groups"}, {"frequency_cm-1": 202, "symmetry": "A1", "area_percent_of_strongest": 7, "kinetic_energy_and_motion": "N 49%, O 35%, H 15%; shifts NH₄ groups"}, {"frequency_cm-1": 206, "symmetry": "B2", "area_percent_of_strongest": "<1", "kinetic_energy_and_motion": "N 46%, O 36%; shifts NH₄ groups"}, {"frequency_cm-1": 207, "symmetry": "A2", "area_percent_of_strongest": 2, "kinetic_energy_and_motion": "N 73%, H 19%; shifts NH₄ groups"}, {"frequency_cm-1": 211, "symmetry": "B1", "area_percent_of_strongest": "<1", "kinetic_energy_and_motion": "N 50%, O 27%, H 20%; shifts NH₄ groups"}, {"frequency_cm-1": 220, "symmetry": "A1", "area_percent_of_strongest": 4, "kinetic_energy_and_motion": "O 67%, P 21%"}, {"frequency_cm-1": 222, "symmetry": "B2", "area_percent_of_strongest": "<1", "kinetic_energy_and_motion": "O 69%, N 17%"}, {"frequency_cm-1": 227, "symmetry": "B1", "area_percent_of_strongest": "<1", "kinetic_energy_and_motion": "O 73%, P 18%"}, {"frequency_cm-1": 235, "symmetry": "A2", "area_percent_of_strongest": "<1", "kinetic_energy_and_motion": "O 89%"}, {"frequency_cm-1": 251, "symmetry": "A1", "area_percent_of_strongest": 29, "kinetic_energy_and_motion": "O 63%, H 27%"}, {"frequency_cm-1": 255, "symmetry": "A2", "area_percent_of_strongest": 2, "kinetic_energy_and_motion": "O 48%, H 25%, P 18%"}, {"frequency_cm-1": 269, "symmetry": "A1", "area_percent_of_strongest": 8, "kinetic_energy_and_motion": "O 69%, H 19%"}, {"frequency_cm-1": 270, "symmetry": "B1", "area_percent_of_strongest": 2, "kinetic_energy_and_motion": "H 66%, O 25%; turns NH₄ groups"}, {"frequency_cm-1": 277, "symmetry": "B2", "area_percent_of_strongest": "<1", "kinetic_energy_and_motion": "O 41%, N 34%, H 23%"}, {"frequency_cm-1": 280, "symmetry": "A2", "area_percent_of_strongest": "<1", "kinetic_energy_and_motion": "O 47%, H 38%"}, {"frequency_cm-1": 285, "symmetry": "B1", "area_percent_of_strongest": 2, "kinetic_energy_and_motion": "O 63%, P 24%"}, {"frequency_cm-1": 302, "symmetry": "B2", "area_percent_of_strongest": "<1", "kinetic_energy_and_motion": "H 77%; turns NH₄ groups"}, {"frequency_cm-1": 306, "symmetry": "A1", "area_percent_of_strongest": 30, "kinetic_energy_and_motion": "O 46%, H 38%"}, {"frequency_cm-1": 309, "symmetry": "A2", "area_percent_of_strongest": 8, "kinetic_energy_and_motion": "O 64%, H 25%"}, {"frequency_cm-1": 312, "symmetry": "B1", "area_percent_of_strongest": "<1", "kinetic_energy_and_motion": "O 68%, H 21%"}, {"frequency_cm-1": 321, "symmetry": "A2", "area_percent_of_strongest": "<1", "kinetic_energy_and_motion": "O 60%, P 22%, H 15%"}, {"frequency_cm-1": 361, "symmetry": "B1", "area_percent_of_strongest": 6, "kinetic_energy_and_motion": "H 47%, O 43%"}, {"frequency_cm-1": 367, "symmetry": "A1", "area_percent_of_strongest": 2, "kinetic_energy_and_motion": "H 83%; turns NH₄ groups"}, {"frequency_cm-1": 370, "symmetry": "A2", "area_percent_of_strongest": 11, "kinetic_energy_and_motion": "H 67%, O 24%; turns NH₄ groups"}, {"frequency_cm-1": 374, "symmetry": "B2", "area_percent_of_strongest": 3, "kinetic_energy_and_motion": "H 83%; turns NH₄ groups"}, {"frequency_cm-1": 392, "symmetry": "A1", "area_percent_of_strongest": 2, "kinetic_energy_and_motion": "O 67%, H 24%"}, {"frequency_cm-1": 404, "symmetry": "B1", "area_percent_of_strongest": 1, "kinetic_energy_and_motion": "O 61%, H 35%"}, {"frequency_cm-1": 405, "symmetry": "A2", "area_percent_of_strongest": 9, "kinetic_energy_and_motion": "O 58%, H 24%"}, {"frequency_cm-1": 413, "symmetry": "B2", "area_percent_of_strongest": "<1", "kinetic_energy_and_motion": "O 88%"}, {"frequency_cm-1": 421, "symmetry": "B1", "area_percent_of_strongest": 1, "kinetic_energy_and_motion": "H 69%, O 20%; turns NH₄ groups"}, {"frequency_cm-1": 428, "symmetry": "A2", "area_percent_of_strongest": "<1", "kinetic_energy_and_motion": "O 52%, H 38%"}, {"frequency_cm-1": 437, "symmetry": "A1", "area_percent_of_strongest": 2, "kinetic_energy_and_motion": "O 56%, H 37%"}, {"frequency_cm-1": 446, "symmetry": "B2", "area_percent_of_strongest": "<1", "kinetic_energy_and_motion": "H 93%; turns NH₄ groups"}, {"frequency_cm-1": 447, "symmetry": "A1", "area_percent_of_strongest": 5, "kinetic_energy_and_motion": "O 55%, H 40%"}, {"frequency_cm-1": 456, "symmetry": "A2", "area_percent_of_strongest": "<1", "kinetic_energy_and_motion": "O 56%, H 34%"}, {"frequency_cm-1": 469, "symmetry": "B2", "area_percent_of_strongest": "<1", "kinetic_energy_and_motion": "O 81%"}, {"frequency_cm-1": 474, "symmetry": "B1", "area_percent_of_strongest": 3, "kinetic_energy_and_motion": "O 67%, H 23%"}, {"frequency_cm-1": 485, "symmetry": "A2", "area_percent_of_strongest": "<1", "kinetic_energy_and_motion": "O 32%, Be 31%, H 20%"}, {"frequency_cm-1": 487, "symmetry": "A1", "area_percent_of_strongest": 9, "kinetic_energy_and_motion": "O 49%, Be 33%"}, {"frequency_cm-1": 508, "symmetry": "B1", "area_percent_of_strongest": "<1", "kinetic_energy_and_motion": "O 58%, P 18%, Be 18%"}, {"frequency_cm-1": 509, "symmetry": "A2", "area_percent_of_strongest": 4, "kinetic_energy_and_motion": "O 64%, Be 21%"}, {"frequency_cm-1": 514, "symmetry": "B1", "area_percent_of_strongest": 5, "kinetic_energy_and_motion": "O 60%, Be 23%"}, {"frequency_cm-1": 525, "symmetry": "B2", "area_percent_of_strongest": 7, "kinetic_energy_and_motion": "O 61%, P 19%, Be 19%"}, {"frequency_cm-1": 535, "symmetry": "A1", "area_percent_of_strongest": 1, "kinetic_energy_and_motion": "O 66%, Be 18%, P 16%"}, {"frequency_cm-1": 551, "symmetry": "A1", "area_percent_of_strongest": 6, "kinetic_energy_and_motion": "O 63%, P 18%, Be 16%"}, {"frequency_cm-1": 557, "symmetry": "B2", "area_percent_of_strongest": "<1", "kinetic_energy_and_motion": "O 73%"}, {"frequency_cm-1": 557, "symmetry": "A2", "area_percent_of_strongest": 4, "kinetic_energy_and_motion": "O 64%, P 19%, Be 15%"}, {"frequency_cm-1": 619, "symmetry": "B2", "area_percent_of_strongest": "<1", "kinetic_energy_and_motion": "O 66%, P 30%"}, {"frequency_cm-1": 635, "symmetry": "B1", "area_percent_of_strongest": "<1", "kinetic_energy_and_motion": "O 67%, P 30%"}, {"frequency_cm-1": 685, "symmetry": "B1", "area_percent_of_strongest": "<1", "kinetic_energy_and_motion": "Be 79%; stretches Be–O"}, {"frequency_cm-1": 689, "symmetry": "B2", "area_percent_of_strongest": "<1", "kinetic_energy_and_motion": "Be 74%, O 17%; stretches Be–O"}, {"frequency_cm-1": 721, "symmetry": "A2", "area_percent_of_strongest": "<1", "kinetic_energy_and_motion": "Be 61%, O 29%; stretches Be–O"}, {"frequency_cm-1": 728, "symmetry": "B2", "area_percent_of_strongest": "<1", "kinetic_energy_and_motion": "Be 71%, O 19%; stretches Be–O"}, {"frequency_cm-1": 736, "symmetry": "A1", "area_percent_of_strongest": "<1", "kinetic_energy_and_motion": "Be 70%, O 18%; stretches Be–O"}, {"frequency_cm-1": 737, "symmetry": "A1", "area_percent_of_strongest": "<1", "kinetic_energy_and_motion": "Be 71%, O 17%; stretches Be–O"}, {"frequency_cm-1": 742, "symmetry": "A2", "area_percent_of_strongest": "<1", "kinetic_energy_and_motion": "Be 69%, O 22%; stretches Be–O"}, {"frequency_cm-1": 743, "symmetry": "B1", "area_percent_of_strongest": "<1", "kinetic_energy_and_motion": "Be 66%, O 24%; stretches Be–O"}, {"frequency_cm-1": 744, "symmetry": "B2", "area_percent_of_strongest": "<1", "kinetic_energy_and_motion": "Be 71%; stretches Be–O"}, {"frequency_cm-1": 749, "symmetry": "B1", "area_percent_of_strongest": "<1", "kinetic_energy_and_motion": "Be 61%, O 33%; stretches Be–O"}, {"frequency_cm-1": 769, "symmetry": "A1", "area_percent_of_strongest": 3, "kinetic_energy_and_motion": "Be 55%, O 32%; stretches Be–O"}, {"frequency_cm-1": 793, "symmetry": "A2", "area_percent_of_strongest": "<1", "kinetic_energy_and_motion": "Be 55%, O 36%; stretches Be–O"}, {"frequency_cm-1": 1014, "symmetry": "B2", "area_percent_of_strongest": 2, "kinetic_energy_and_motion": "O 60%, P 40%; stretches P–O"}, {"frequency_cm-1": 1014, "symmetry": "A1", "area_percent_of_strongest": 4, "kinetic_energy_and_motion": "O 60%, P 39%; stretches P–O"}, {"frequency_cm-1": 1016, "symmetry": "A2", "area_percent_of_strongest": 2, "kinetic_energy_and_motion": "O 59%, P 40%; stretches P–O"}, {"frequency_cm-1": 1020, "symmetry": "A1", "area_percent_of_strongest": 64, "kinetic_energy_and_motion": "O 81%, P 18%; stretches P–O"}, {"frequency_cm-1": 1023, "symmetry": "B1", "area_percent_of_strongest": 2, "kinetic_energy_and_motion": "O 60%, P 39%; stretches P–O"}, {"frequency_cm-1": 1032, "symmetry": "B2", "area_percent_of_strongest": "<1", "kinetic_energy_and_motion": "O 76%, P 19%; stretches P–O"}, {"frequency_cm-1": 1052, "symmetry": "A2", "area_percent_of_strongest": "<1", "kinetic_energy_and_motion": "O 77%; stretches P–O"}, {"frequency_cm-1": 1061, "symmetry": "B1", "area_percent_of_strongest": "<1", "kinetic_energy_and_motion": "O 77%; stretches P–O and Be–O"}, {"frequency_cm-1": 1094, "symmetry": "B1", "area_percent_of_strongest": "<1", "kinetic_energy_and_motion": "O 65%, P 31%; stretches P–O"}, {"frequency_cm-1": 1096, "symmetry": "A1", "area_percent_of_strongest": 3, "kinetic_energy_and_motion": "O 60%, P 39%; stretches P–O"}, {"frequency_cm-1": 1097, "symmetry": "B2", "area_percent_of_strongest": 1, "kinetic_energy_and_motion": "O 76%, P 20%; stretches P–O"}, {"frequency_cm-1": 1103, "symmetry": "A1", "area_percent_of_strongest": 42, "kinetic_energy_and_motion": "O 80%, P 20%; stretches P–O"}, {"frequency_cm-1": 1104, "symmetry": "A2", "area_percent_of_strongest": "<1", "kinetic_energy_and_motion": "O 71%, P 26%; stretches P–O"}, {"frequency_cm-1": 1186, "symmetry": "B2", "area_percent_of_strongest": "<1", "kinetic_energy_and_motion": "O 66%, P 31%; stretches P–O"}, {"frequency_cm-1": 1190, "symmetry": "B1", "area_percent_of_strongest": "<1", "kinetic_energy_and_motion": "O 67%, P 31%; stretches P–O"}, {"frequency_cm-1": 1197, "symmetry": "A2", "area_percent_of_strongest": 4, "kinetic_energy_and_motion": "O 64%, P 34%; stretches P–O"}, {"frequency_cm-1": 1444, "symmetry": "B1", "area_percent_of_strongest": 6, "kinetic_energy_and_motion": "H 86%; bends NH₄ groups"}, {"frequency_cm-1": 1446, "symmetry": "B2", "area_percent_of_strongest": 5, "kinetic_energy_and_motion": "H 87%; bends NH₄ groups"}, {"frequency_cm-1": 1448, "symmetry": "A1", "area_percent_of_strongest": 3, "kinetic_energy_and_motion": "H 87%; bends NH₄ groups"}, {"frequency_cm-1": 1461, "symmetry": "A2", "area_percent_of_strongest": 1, "kinetic_energy_and_motion": "H 88%; bends NH₄ groups"}, {"frequency_cm-1": 1469, "symmetry": "B1", "area_percent_of_strongest": "<1", "kinetic_energy_and_motion": "H 87%; bends NH₄ groups"}, {"frequency_cm-1": 1477, "symmetry": "A1", "area_percent_of_strongest": "<1", "kinetic_energy_and_motion": "H 88%; bends NH₄ groups"}, {"frequency_cm-1": 1480, "symmetry": "A2", "area_percent_of_strongest": "<1", "kinetic_energy_and_motion": "H 87%; bends NH₄ groups"}, {"frequency_cm-1": 1480, "symmetry": "B2", "area_percent_of_strongest": "<1", "kinetic_energy_and_motion": "H 88%; bends NH₄ groups"}, {"frequency_cm-1": 1496, "symmetry": "A2", "area_percent_of_strongest": "<1", "kinetic_energy_and_motion": "H 86%; bends NH₄ groups"}, {"frequency_cm-1": 1499, "symmetry": "A1", "area_percent_of_strongest": 1, "kinetic_energy_and_motion": "H 86%; bends NH₄ groups"}, {"frequency_cm-1": 1511, "symmetry": "B1", "area_percent_of_strongest": "<1", "kinetic_energy_and_motion": "H 86%; bends NH₄ groups"}, {"frequency_cm-1": 1513, "symmetry": "B2", "area_percent_of_strongest": "<1", "kinetic_energy_and_motion": "H 87%; bends NH₄ groups"}, {"frequency_cm-1": 1720, "symmetry": "A2", "area_percent_of_strongest": 1, "kinetic_energy_and_motion": "H 100%; bends NH₄ groups"}, {"frequency_cm-1": 1722, "symmetry": "B2", "area_percent_of_strongest": 8, "kinetic_energy_and_motion": "H 100%; bends NH₄ groups"}, {"frequency_cm-1": 1724, "symmetry": "A1", "area_percent_of_strongest": 2, "kinetic_energy_and_motion": "H 100%; bends NH₄ groups"}, {"frequency_cm-1": 1725, "symmetry": "B1", "area_percent_of_strongest": 13, "kinetic_energy_and_motion": "H 99%; bends NH₄ groups"}, {"frequency_cm-1": 1725, "symmetry": "A1", "area_percent_of_strongest": 4, "kinetic_energy_and_motion": "H 100%; bends NH₄ groups"}, {"frequency_cm-1": 1729, "symmetry": "B2", "area_percent_of_strongest": "<1", "kinetic_energy_and_motion": "H 100%; bends NH₄ groups"}, {"frequency_cm-1": 1734, "symmetry": "B1", "area_percent_of_strongest": "<1", "kinetic_energy_and_motion": "H 100%; bends NH₄ groups"}, {"frequency_cm-1": 1739, "symmetry": "A2", "area_percent_of_strongest": "<1", "kinetic_energy_and_motion": "H 99%; bends NH₄ groups"}, {"frequency_cm-1": 3127, "symmetry": "A1", "area_percent_of_strongest": 100, "kinetic_energy_and_motion": "H 94%; stretches N–H"}, {"frequency_cm-1": 3129, "symmetry": "B1", "area_percent_of_strongest": 27, "kinetic_energy_and_motion": "H 95%; stretches N–H"}, {"frequency_cm-1": 3135, "symmetry": "B2", "area_percent_of_strongest": 15, "kinetic_energy_and_motion": "H 96%; stretches N–H"}, {"frequency_cm-1": 3139, "symmetry": "A2", "area_percent_of_strongest": 65, "kinetic_energy_and_motion": "H 92%; stretches N–H antisymmetrically"}, {"frequency_cm-1": 3155, "symmetry": "A1", "area_percent_of_strongest": 69, "kinetic_energy_and_motion": "H 93%; stretches N–H antisymmetrically"}, {"frequency_cm-1": 3169, "symmetry": "A2", "area_percent_of_strongest": 25, "kinetic_energy_and_motion": "H 96%; stretches N–H"}, {"frequency_cm-1": 3171, "symmetry": "B1", "area_percent_of_strongest": 8, "kinetic_energy_and_motion": "H 92%; stretches N–H antisymmetrically"}, {"frequency_cm-1": 3182, "symmetry": "B2", "area_percent_of_strongest": 3, "kinetic_energy_and_motion": "H 91%; stretches N–H antisymmetrically"}, {"frequency_cm-1": 3383, "symmetry": "B2", "area_percent_of_strongest": 6, "kinetic_energy_and_motion": "H 95%; stretches N–H"}, {"frequency_cm-1": 3384, "symmetry": "B1", "area_percent_of_strongest": 1, "kinetic_energy_and_motion": "H 95%; stretches N–H"}, {"frequency_cm-1": 3388, "symmetry": "A1", "area_percent_of_strongest": 95, "kinetic_energy_and_motion": "H 95%; stretches N–H"}, {"frequency_cm-1": 3399, "symmetry": "A2", "area_percent_of_strongest": "<1", "kinetic_energy_and_motion": "H 94%; stretches N–H"}, {"frequency_cm-1": 3414, "symmetry": "A2", "area_percent_of_strongest": "<1", "kinetic_energy_and_motion": "H 92%; stretches N–H antisymmetrically"}, {"frequency_cm-1": 3415, "symmetry": "B2", "area_percent_of_strongest": 30, "kinetic_energy_and_motion": "H 92%; stretches N–H antisymmetrically"}, {"frequency_cm-1": 3415, "symmetry": "A1", "area_percent_of_strongest": 12, "kinetic_energy_and_motion": "H 92%; stretches N–H antisymmetrically"}, {"frequency_cm-1": 3416, "symmetry": "B1", "area_percent_of_strongest": 1, "kinetic_energy_and_motion": "H 92%; stretches N–H antisymmetrically"}], "optical_modes_by_where_symmetry_allows_them": {"Raman": "33A2", "Raman and infrared": "32A1 + 32B1 + 32B2"}, "mean_electronic_permittivity": 2.47}, "ground_state": {"method": "r²SCAN", "program": "dft", "energy_above_hull_meV_per_atom": 0, "magnetic_order": "none"}, "notes_on_the_results": {"notes": ["The line at 3388 cm⁻¹ is 95% as strong as the strongest, so a small error could make them change places.", "In the vibration at 3127 cm⁻¹, with the largest move of an atom taken as 0.1 Å, the first-order changes of length include 0.00 to +0.11 Å for N–H (1.02 to 1.04 Å long).", "For the three strongest lines, the sites with at least 15% of the kinetic energy are: H4 (90%) in the A1 line at 3127 cm⁻¹; H1 (66%) and H2 (28%) in the A1 line at 3388 cm⁻¹; H3 (89%) in the A1 line at 3155 cm⁻¹. An element's sites are numbered in the structure's order.", "Polar modes are given at their transverse frequencies, with only the Raman area that is scattered within about 15 cm⁻¹ of those. Their longitudinal and oblique waves scatter at other frequencies, up to 3437 cm⁻¹, and are left out of the lines, the total and the shares."]}, "run_times": {"this_property": ["r²SCAN DFPT Γ-point phonons, permittivity and Born charges with their ground state (44 atoms, 24 k-points, further k-points of its own for the field's response): 90 s on 16 vCPUs (AMD EPYC).", "r²SCAN DFPT Raman tensors and χ⁽²⁾ with their ground state (44 atoms, 16 k-points, 45-point k-mesh for the density and further k-points of its own for the field's response): 69 s on 16 vCPUs (AMD EPYC).", "Together these used 42 vCPU-minutes."]}}